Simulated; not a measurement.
{"formula": "LaZn3Ga", "space_group": "I4mm", "property": "Bader charges", "method": {"name": "r²SCAN, with Bader's analysis of the density", "program": "our DFT code", "known_error": "In our tests on over 100 crystals, our DFT code's and VASP's mean charges of an element differed by 0.01 e in the median, and by about 0.3 e at most, in perchlorates, where our DFT code's match a calculation with all the electrons."}, "notes": ["Sites are numbered by element in the order of the structure's list, and are given only where an element's atoms differ by 0.05 e or more.", "A Bader charge is not an oxidation state: in a salt it's usually smaller, and in an alloy it also counts how the atoms share the space.", "Our own script averages the atoms' charges, and gives any maximum of the density on a bond between two like atoms of a non-metal or metalloid to those atoms.", "Electrons between the atoms, as in an electride, count as an atom's unless the density has a maximum there."], "values": {"mean_charges_e": {"La": 1.49, "Zn": -0.3, "Ga": -0.59}, "charges_of_unlike_sites_e": {"Zn1": -0.42, "Zn2": -0.24}, "mean_basin_volumes_Å3": {"La": 23.0, "Zn": 17.9, "Ga": 20.5}}, "structure": {"cell": {"a": 4.304, "c": 10.478}, "sites": [["La", "2a", 0, 0, 0], ["Zn", "2a", 0, 0, 0.3779], ["Zn", "4b", 0, 0.5, 0.2492], ["Ga", "2a", 0, 0, 0.6157]], "relaxed_in": "r²SCAN", "starting_structure": "a calculated one from the Alexandria database"}, "ground_state": {"method": "r²SCAN", "program": "our DFT code", "energy_above_hull_meV_per_atom": 0, "magnetic_order": "none"}, "run_times": {"this_property": ["Our DFT code, r²SCAN single point with Bader charges (5 atoms, 864 k-points): 20 s on 4 vCPUs (AMD EPYC)."]}}